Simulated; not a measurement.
{"what": "Modifying a surface, as before an etch: added H, on bare Cu(111)", "coverage": "6 H atoms in the cell, which is 9.1 per nm², or 1/2 for each (1×1) cell of the unreconstructed face", "series": "The coverage changes, through 1, 3, 4, 6, 9, 12 and 18 in the cell.", "method": "Plane-wave PAW DFT in our DFT code, with a smooth cutoff centred on 570 eV, a shifted 4×4 mesh, a dipole correction, and Gaussian smearing of 0.2 eV, extrapolated to zero. Slabs and gases were relaxed in r²SCAN+rVV10. RPBE and rev-vdW-DF2 are single points on the r²SCAN+rVV10 structures and lattice, and of those only rev-vdW-DF2 has dispersion. The cell keeps the untreated lattice, so a modified layer can be strained. Energies have no zero-point, thermal or spin–orbit terms, and none is a barrier. Each slab's energy had a search for lower electronic states, spin-polarised ones included. Each gas is the lowest of a few shapes, in each functional's own lowest spin, which needn't be the measured ground state.", "starting_surface": "Cu₆₀, over 65.9 Å². The slab was cut from the bulk crystal, with 5 atomic layers. The lowest 2 are held at the bulk's places.", "search": "Basin hopping with short anneals, on the learned potentials PET-MAD-XS and PET-MAD-S (1.6), which have no spin, tried 12,163 structures, with the added atoms on the surface, in its bonds and beneath it. The lowest structures at a lower coverage (repeated at other sites) and with other added elements were also tried here, first on a learned potential. The surface's own atoms could move, but none was added or lost. A structure didn't count if a molecule had come off (but for a hydride that hydrogen bonds hold), if two like added atoms had bonded, if one lay among the held atoms, or if it stood over 6 Å above the starting top. DFT calculated 17 of them and relaxed 13, with PET-MAD-S choosing the optimiser's steps. DFT ranked them without spin, apart from the few that had a search for lower states. The lowest in this cell needn't be the real surface's form, nor one that it can reach.", "known_errors": "This kind's check against measurements passed for structures, and missed for energies and levels. In r²SCAN+rVV10, 25 bond lengths of adatoms on metals, Si and Ge were off by a mean 1.3% (0.03 Å), and the commonest site was right in all 30 layers, though for I on Ni(100) the lowest structure was a rebuilt one, and not the measured overlayer. It overbound H, O, Cl and I on metals by a mean 12% of the bond to the free atom (0.41 eV in 14 cases, against a mark of 8%), and by 28% in the four with a halogen. On those 14, rev-vdW-DF2 erred by 12% and RPBE by 5%. They take the lowest calculated coverage, which can be below the measured one. In r²SCAN+rVV10, eight changes of a work function, ionisation energy or electron affinity were off by a mean 38% (0.51 eV, against a mark of 25%), and 11 of 12 measured signs were right. The largest error was 87% (2.6 eV), for O on diamond, where the search found a rebuilt layer that the real surface needn't have. Against nine measured enthalpies of reactions among main-group gases, the bare electronic energies were off by a mean 2% (0.16 eV) in r²SCAN+rVV10, 8% in RPBE, 5% in rev-vdW-DF2 and 2% in HSE06. Against four of tungsten's fluorides, which also lack spin–orbit coupling, r²SCAN+rVV10 overbound by a mean 7% (0.9 eV). Removal energies haven't been checked against measurements, and aren't etch rates. They can jump by several eV between coverages, with how well the hole heals. Of about 1,600 whose remaining atoms another calculation also reached, a fifth were over 10% lower with the rest in its lowest known form. RPBE's removal energies can be far below the others'. In one test each on Si, TiN and HfO₂, relaxing the slabs in RPBE at its own volume raised them by 1, 5 and 19% (up to 0.65 eV), which closed under a fifth of that difference. A second search, twice as hard and from another seed, ended over 0.05 eV a cell above or below the first in 3 of 78 plain overlayers, and in 33 of 76 rebuilt layers. Those 33 differed by a median 3% of the mean reaction energy (0.04 eV), and four by over 10%. On the same structures and one k-point, VASP differed from our DFT code by a mean 0.7% in both 173 reaction energies (0.01 eV) and 100 removal energies (0.03 eV).", "lowest_structure_in_r²SCAN+rVV10": "The added atoms lie on the surface, and break none of its back bonds.", "reaction_energies_eV (negative is downhill)": [{"reaction": "1/2 H₂(g) → H(surface)", "mean_from_the_starting_surface": {"r²SCAN+rVV10": -0.36, "RPBE": -0.07, "rev-vdW-DF2": -0.21}, "methods_on_its_sign": "they agree", "mean_from_4_to_6_in_the_cell": {"r²SCAN+rVV10": -0.34, "RPBE": -0.06, "rev-vdW-DF2": -0.2}}, {"reaction": "H(g) → H(surface)", "mean_from_the_starting_surface": {"r²SCAN+rVV10": -2.7, "RPBE": -2.36, "rev-vdW-DF2": -2.64}, "methods_on_its_sign": "they agree"}], "taking_off_an_atom": {"about": "The energy to take one atom of the surface into the gas, alone or with ligands from within 5 Å. PET-MAD-S ranked up to 12 unlike atoms that have enough within that reach, mostly with only their own and the nearest others, and DFT relaxed what the easiest of those left behind. That had no further search, so each value is an upper bound on its reaction's energy in this cell. A lone atom was taken from a modified site. Bonds and moves are net changes, since a like atom can drop into the hole. Only these products were tried.", "from_this_surface": [{"leaves_as": "Cu(g)", "its_unpaired_electrons_in_r²SCAN+rVV10": 1, "energy_eV": {"r²SCAN+rVV10": 5.21, "RPBE": 3.81, "rev-vdW-DF2": 4.49}, "methods_on_the_sign": "they agree", "bonds_cut": {"Cu–Cu": 9, "Cu–H": 2}, "atoms_tried": 1, "largest_move_of_the_rest_Å": 0.3}, {"leaves_as": "CuH(g)", "its_unpaired_electrons_in_r²SCAN+rVV10": 0, "energy_eV": {"r²SCAN+rVV10": 4.43, "RPBE": 2.89, "rev-vdW-DF2": 3.65}, "methods_on_the_sign": "they agree", "bonds_cut": {"Cu–Cu": 9, "Cu–H": 3}, "its_ligands": "It had none of its 1 ligand, and took 1 from other atoms.", "atoms_tried": 2, "largest_move_of_the_rest_Å": 0.09}], "from_the_starting_surface": [{"leaves_as": "Cu(g)", "its_unpaired_electrons_in_r²SCAN+rVV10": 1, "energy_eV": {"r²SCAN+rVV10": 5.08, "RPBE": 3.77, "rev-vdW-DF2": 4.41}, "methods_on_the_sign": "they agree", "bonds_cut": {"Cu–Cu": 9}, "atoms_tried": 1, "largest_move_of_the_rest_Å": 0.04}]}, "the_modified_layer": {"about": "All in r²SCAN+rVV10, as means over each group. For the surface's own atoms, two numbers are the values before and after the modification. Bonds are judged by distance. A back bond joins two of the starting surface's atoms, other than H and terminal groups, and counts as broken once it's 25% longer or another atom has gone into it. ICOHP (more negative for a stronger covalent bond, and not a bond energy) and the bond order ICOBI come from our DFT code's own, still provisional projection, and compare only between bonds of the same elements. Bader's charges are left out where their basins are in doubt. Löwdin's depend on the projection, and show only trends.", "added_atoms": [{"atoms": "3 H, bonded to 3 Cu, in an hcp hollow", "height_over_those_Å": 0.92, "Bader_charge_e": -0.29, "Löwdin_charge_e": -0.36, "H–Cu": {"length_Å": 1.721, "ICOHP_eV": -1.31, "ICOBI": 0.17}}, {"atoms": "3 H, bonded to 3 Cu, in an fcc hollow", "height_over_those_Å": 0.91, "Bader_charge_e": -0.29, "Löwdin_charge_e": -0.36, "H–Cu": {"length_Å": 1.719, "ICOHP_eV": -1.32, "ICOBI": 0.17}}], "lowest_and_highest_added_atom_over_the_starting_top_Å": [0.99, 1.0], "mean_distance_to_the_nearest_like_added_atom_Å": {"H": 2.91}, "the_surface's_atoms": [{"atoms": "9 Cu, bonded to 2 H of the added atoms", "rise_Å": 0.07, "Bader_charge_e": [-0.03, 0.19], "change_of_Löwdin_charge_e": 0.28, "back_bonds_an_atom": {"before": 9.0, "kept": 9.0}, "kept_back_bonds": {"to": "Cu", "length_Å": [2.513, 2.533], "ICOHP_eV": [-0.86, -0.73], "ICOBI": [0.123, 0.103]}}], "broken_back_bonds_in_the_cell": 0}, "levels_eV": {"work_function_before_and_after": {"r²SCAN+rVV10": [4.95, 4.95], "RPBE": [4.66, 4.68], "rev-vdW-DF2": [5.06, 5.04]}, "its_change": {"r²SCAN+rVV10": 0.0, "RPBE": 0.02, "rev-vdW-DF2": -0.02}}, "other_structures": {"others_that_r²SCAN+rVV10_relaxed_to_within_0.01_to_0.2_eV_a_cell": 7, "some_with_other_sites_or_bonds (which needn't be the next lowest)": [{"r²SCAN+rVV10_energy_above_this_one_eV_a_cell": 0.06, "added_atoms": "4 H bonded to 3 Cu, in an hcp hollow; 2 H bonded to 3 Cu, in an fcc hollow. Broken bonds of the surface's own: 0."}, {"r²SCAN+rVV10_energy_above_this_one_eV_a_cell": 0.12, "added_atoms": "6 H bonded to 3 Cu. Broken bonds of the surface's own: 12. New ones: 12."}, {"r²SCAN+rVV10_energy_above_this_one_eV_a_cell": 0.23, "added_atoms": "6 H bonded to 3 Cu, in an fcc hollow. Broken bonds of the surface's own: 0."}]}, "structure": {"about": "Relaxed in r²SCAN+rVV10, in Cartesian Å, and without its 36 deepest atoms.", "cell": [[8.721, 0.0, 0.0], [-4.36, 7.553, 0.0], [0.0, 0.0, 28.0]], "added": ["H 0.72 6.29 11.19", "H 5.08 3.78 11.19", "H 0.72 1.26 11.19", "H -2.18 6.29 11.18", "H 2.18 3.78 11.18", "H 6.54 1.26 11.18"], "others": ["Cu 1.45 7.55 10.27", "Cu 5.81 5.03 10.27", "Cu 1.45 2.52 10.27", "Cu -0.73 1.26 10.27", "Cu 3.63 3.78 10.27", "Cu -0.73 6.29 10.27", "Cu 1.45 0.00 10.27", "Cu 1.45 5.04 10.27", "Cu 5.81 2.52 10.27", "Cu -0.73 3.78 10.14", "Cu 3.63 1.26 10.14", "Cu 3.63 6.29 10.14", "Cu 0.72 1.26 8.17", "Cu 0.72 6.29 8.17", "Cu 5.08 3.77 8.17", "Cu 2.90 5.03 8.15", "Cu 7.26 2.51 8.15", "Cu -1.46 5.03 8.15", "Cu -1.46 7.55 8.15", "Cu 2.90 7.55 8.15", "Cu 5.09 6.29 8.15", "Cu 0.73 3.77 8.15", "Cu 5.09 1.26 8.15", "Cu 2.90 2.52 8.15"]}, "run_times": ["r²SCAN+rVV10 relaxation of the starting surface in our DFT code, with other functionals' single points (60 atoms): 831 s on 16 vCPUs (AMD EPYC).", "r²SCAN+rVV10 relaxations of a gas in our DFT code, with other functionals' single points, 4 runs (1 to 2 atoms): 29 to 164 s each on 8 vCPUs (AMD EPYC).", "r²SCAN+rVV10 relaxations with the treatment undone, in our DFT code (60 atoms): 66 s on 32 vCPUs (AMD EPYC).", "r²SCAN+rVV10 relaxations of the surfaces that products leave behind, in our DFT code, with other functionals' single points, 2 runs (59 to 65 atoms): 465 to 1,897 s each on 32 vCPUs (AMD EPYC).", "basin hopping on the learned potentials PET-MAD-XS and PET-MAD-S (1.6), 2 runs (66 atoms): 1,026 to 1,399 s each on 16 vCPUs (AMD EPYC).", "r²SCAN+rVV10 relaxations of a coverage's candidates in our DFT code, with other functionals' single points, 2 runs (66 atoms): 1,042 to 1,747 s each on 32 vCPUs (AMD EPYC, AMD EPYC 9755).", "relaxations with a learned potential, and not DFT, 2 runs (66 atoms): 1 s each on one shared H100."]}